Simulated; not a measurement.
{"formula": "Cu2MoSe4", "space_group": "P-42m", "property": "phonon spectrum", "method": {"name": "harmonic phonons by finite displacements in r²SCAN+rVV10", "program": "The DFT code for the forces and phonopy 4.13 for the interpolation, with our own scripts for the force constants and sums", "known_error": "In our tests of r²SCAN on insulators without moments, the highest optical frequency at Γ, without any longitudinal shift, was typically 1.3% from the measured one (91 crystals) and the entropy at 298 K 1.2% (62), with nine in ten within about 6 and 4%, but one soft polar mode was 30% too low."}, "notes": ["The force constants are from frozen waves at 6 distinct wavevectors, on a superlattice that is at least 10 Å across.", "The LO–TO splitting is from Born charges and ε∞ found by perturbation theory with r²SCAN.", "The optical frequencies at Γ are without the shift of the longitudinal modes.", "The sums over the modes are given whether or not the crystal survives to each temperature, and leave out anharmonicity and thermal expansion.", "An instability between the calculated wavevectors could be missed, as could a weak one to a uniform strain.", "The Debye temperature is that of a Debye spectrum with the same mean frequency, and can lie far from the usual one, which rests on the sound waves.", "The dispersion's lines are in the reciprocal axes of the conventional cell, and run from Γ up to the wave that doubles the primitive cell. A point with * is interpolated, which is least sure for the lowest branches, and can make a real mode imaginary. At ζ = 0 the longitudinal modes have their shift for that direction.", "The remaining notes are on the crystal's structure and ground state.", "r²SCAN+rVV10 puts Cu's and Ag's filled d levels too high, so such a compound's gap is typically 0.6 to 1.1 eV too narrow, and can close."], "caution": "Some of these results are doubtful; see the notes after them.", "values": {"has_imaginary_modes": false, "highest_frequency_cm-1": 345, "optical_frequencies_at_gamma_cm-1": [78, 78, 80, 90, 140, 160, 160, 168, 168, 183, 186, 198, 205, 205, 263, 333, 340, 340], "highest_longitudinal_frequency_at_gamma_cm-1": 345, "frequencies_at_zone_boundary_cm-1": {"Z": [26, 26, 46, 77, 77, 85, 96, 135, 159, 159, 167, 167, 182, 185, 200, 205, 205, 261, 336, 338, 338], "R": [34, 53, 53, 76, 76, 102, 102, 111, 155, 159, 169, 175, 183, 191, 200, 205, 206, 266, 336, 337, 342], "X": [35, 39, 53, 71, 80, 97, 100, 118, 157, 157, 172, 173, 184, 191, 199, 205, 206, 267, 333, 339, 340], "M": [43, 57, 57, 62, 100, 100, 109, 110, 123, 165, 181, 181, 191, 196, 197, 197, 213, 269, 337, 339, 339], "A": [44, 46, 46, 65, 101, 101, 102, 115, 122, 168, 183, 183, 192, 197, 197, 197, 212, 270, 341, 342, 342]}, "dispersion_cm-1": {"(ζ, 0, 0)": {"ζ = 0": [0, 0, 0, 78, 78, 79, 90, 140, 160, 161, 168, 168, 183, 186, 198, 205, 205, 263, 333, 340, 345], "ζ = 1/8*": [10, 14, 31, 73, 79, 80, 92, 138, 160, 161, 168, 169, 183, 187, 198, 205, 205, 263, 333, 340, 344], "ζ = 1/4*": [20, 27, 58, 65, 77, 83, 95, 133, 158, 160, 170, 170, 184, 188, 199, 205, 206, 264, 333, 340, 342], "ζ = 3/8*": [30, 37, 57, 73, 76, 92, 96, 125, 157, 158, 171, 172, 184, 190, 199, 205, 206, 266, 333, 340, 340], "ζ = 1/2": [35, 39, 53, 71, 80, 97, 100, 118, 157, 157, 172, 173, 184, 191, 199, 205, 206, 267, 333, 339, 340]}, "(ζ, ζ, 0)": {"ζ = 0": [0, 0, 0, 78, 78, 79, 90, 140, 160, 161, 168, 168, 183, 186, 198, 205, 205, 263, 333, 340, 345], "ζ = 1/8*": [16, 28, 38, 72, 76, 81, 94, 136, 157, 163, 169, 169, 184, 187, 199, 205, 206, 264, 333, 339, 344], "ζ = 1/4*": [32, 49, 65, 70, 72, 79, 101, 128, 146, 165, 172, 174, 186, 190, 199, 203, 208, 266, 334, 339, 341], "ζ = 3/8*": [47, 48, 60, 67, 90, 90, 107, 117, 132, 165, 178, 179, 189, 193, 198, 199, 211, 268, 336, 339, 339], "ζ = 1/2": [43, 57, 57, 62, 100, 100, 109, 110, 123, 165, 181, 181, 191, 196, 197, 197, 213, 269, 337, 339, 339]}, "(0, 0, ζ)": {"ζ = 0": [0, 0, 0, 78, 78, 79, 94, 140, 160, 160, 168, 168, 183, 186, 198, 205, 205, 263, 336, 340, 340], "ζ = 1/8*": [10, 10, 17, 78, 78, 80, 94, 139, 160, 160, 168, 168, 183, 185, 199, 205, 205, 263, 336, 339, 339], "ζ = 1/4*": [18, 18, 32, 77, 77, 82, 95, 138, 159, 159, 168, 168, 184, 184, 199, 205, 205, 262, 336, 339, 339], "ζ = 3/8*": [24, 24, 43, 77, 77, 84, 95, 136, 159, 159, 167, 167, 183, 184, 200, 205, 205, 261, 336, 338, 338], "ζ = 1/2": [26, 26, 46, 77, 77, 85, 96, 135, 159, 159, 167, 167, 182, 185, 200, 205, 205, 261, 336, 338, 338]}}, "density_of_states": {"bin_width_cm-1": 20, "percent_of_modes": [0, 4, 9, 10, 7, 5, 4, 4, 13, 16, 9, 0, 0, 5, 0, 0, 10, 4]}, "mean_frequency_cm-1": 168, "mean_frequency_by_element_cm-1": {"Cu": 153, "Mo": 240, "Se": 157}, "debye_temperature_of_the_mean_frequency_K": 322, "widest_gap_cm-1": 63, "branch_groups": [{"branches": 17, "range_cm-1": [0, 213], "kinetic_energy_percent": {"Se": 58, "Cu": 34}}, {"branches": 1, "range_cm-1": [261, 270], "kinetic_energy_percent": {"Se": 93}}, {"branches": 3, "range_cm-1": [333, 345], "kinetic_energy_percent": {"Mo": 57, "Se": 39}}], "zero_point_energy_meV_per_atom": 31.2, "vibrational_free_energy_meV_per_atom": {"50 K": 30, "100 K": 25, "200 K": 4, "298 K": -28, "600 K": -168, "1000 K": -414}, "vibrational_entropy_J_per_K_mol_atoms": {"50 K": 5.2, "100 K": 13.5, "200 K": 26.6, "298 K": 35.7, "600 K": 52.5, "1000 K": 65.1}, "isochoric_heat_capacity_J_per_K_mol_atoms": {"50 K": 8.2, "100 K": 15.8, "200 K": 21.6, "298 K": 23.3, "600 K": 24.5, "1000 K": 24.8}, "isochoric_specific_heat_at_298_K_J_per_g_K": 0.303, "mean_on_site_force_constant_N_per_m": {"Cu": 103, "Mo": 406, "Se": 150}, "rms_displacement_along_one_axis_at_298_K_Å": {"Cu": 0.125, "Mo": 0.095, "Se": 0.119}, "rms_displacement_along_one_axis_at_0_K_Å": {"Cu": 0.049, "Mo": 0.036, "Se": 0.045}, "rms_displacement_by_axis_at_298_K_Å": {"Cu": {"c": 0.149, "perpendicular to c": 0.111}, "Mo": {"c": 0.115, "perpendicular to c": 0.084}, "Se": {"c": 0.129, "perpendicular to c": 0.113}}}, "structure": {"cell": {"a": 5.497, "c": 5.48}, "sites": [["Cu", "2e", 0.5, 0, 0], ["Mo", "1a", 0, 0, 0], ["Se", "4n", 0.2441, 0.2441, 0.2566]], "relaxed_in": "r²SCAN+rVV10", "starting_structure": "a calculated one from the Alexandria database"}, "ground_state": {"method": "r²SCAN+rVV10", "program": "dft", "energy_above_hull_meV_per_atom": 45, "magnetic_order": "none"}, "notes_on_the_results": {"notes": ["The zone's boundary is listed only where a wave doubles the cell. The softest mode there has 57% of its kinetic energy on Se, 26% on Cu and 17% on Mo, and moves the atoms mostly perpendicular to c.", "The displacements are rough, since they rest on long waves that slide layers, chains or molecules past one another.", "The remaining notes are on the crystal's structure and ground state.", "Another structure of this formula, one built by analogy with a form of Cu₂WSe₄, in space group I-42m, lies 8 meV per atom below the crystal."]}, "run_times": {"this_property": ["r²SCAN+rVV10 single point (7 atoms, 384 k-points): 22 s on 4 vCPUs (AMD EPYC).", "r²SCAN+rVV10 single point, 32 runs: from 11 s (7 atoms, 384 k-points) to 1.7 min (14 atoms, 192 k-points) on 16 vCPUs, summing to 15 min.", "r²SCAN DFPT permittivity and Born charges with their ground state (7 atoms, 128 k-points, further k-points of its own for the field's response): 18 s on 16 vCPUs (AMD EPYC).", "phonopy, phonon spectrum and thermal properties from given force constants (7 atoms): 2 s on 4 vCPUs (Intel Xeon).", "phonopy, phonon density of states from given force constants (7 atoms): 2 s on 4 vCPUs (Intel Xeon).", "phonopy, phonon dispersion from given force constants (7 atoms): 2 s on 4 vCPUs (Intel Xeon).", "Together these used 4.2 vCPU-hours."]}}